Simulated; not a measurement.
{"formula": "HfPt4Cu3", "space_group": "I4/mmm", "property": "plasma frequency and Fermi velocity", "method": {"name": "r²SCAN", "program": "The DFT code and BoltzTraP2 26.3.1", "known_error": "In our tests on 28 metals, its plasma frequencies missed the measured ones by 13% in the median and were mostly too high, most of all in the magnets Fe and FeSn, at 1.7 and 2.6 times the measured."}, "notes": ["BoltzTraP2 interpolated the bands from 525 irreducible k-points. The sums over the Fermi surface are at 300 K, without spin–orbit coupling. The plasma frequency is Drude's, unscreened. All electrons are taken to have one mean free path λ, which isn't calculated. Correlations that make electrons heavier are left out."], "values": {"plasma_frequency_eV": 3.97, "rms_fermi_velocity_1e5_m_per_s": 4.64, "resistivity_times_mean_free_path_1e-16_ohm_m2": 15.5, "lowest_plasma_frequency_eV": 3.44, "highest_plasma_frequency_eV": 4.22, "resistivity_times_mean_free_path_along_best_axis_1e-16_ohm_m2": 13.5, "resistivity_times_mean_free_path_along_worst_axis_1e-16_ohm_m2": 22.3}, "structure": {"cell": {"a": 3.991, "c": 14.529}, "sites": [["Hf", "2a", 0, 0, 0], ["Pt", "8g", 0, 0.5, 0.1291], ["Cu", "2b", 0, 0, 0.5], ["Cu", "4e", 0, 0, 0.2527]], "relaxed_in": "r²SCAN", "starting_structure": "a calculated one from the Alexandria database"}, "ground_state": {"method": "r²SCAN", "program": "dft", "energy_above_hull_meV_per_atom": 69, "magnetic_order": "none"}, "notes_on_the_results": {"notes": ["The plasma frequency is 4.22 eV in the ab plane and 3.44 along c, with a root mean square of 3.97. On their own k-mesh, these sums have 0.41 states per eV and atom at the Fermi level.", "The resistivity times λ is 13.5 × 10⁻¹⁶ Ω m² in the ab plane and 22.3 along c, with a harmonic mean of 15.5."]}, "run_times": {"this_property": ["r²SCAN single point with band energies, 2 runs (8 atoms, 400 k-points): 30 s (bands at 87 k-points) and 40 s (bands at 161 k-points) on 4 vCPUs (Intel Xeon).", "r²SCAN single point with band energies, 3 runs (8 atoms, 400 k-points): from 9 s (bands at 320 k-points) to 25 s (bands at 525 k-points) on 16 vCPUs, summing to 51 s.", "BoltzTraP2, band interpolation and Boltzmann transport, 3 runs (8 atoms, 5 bands): from 5 s (87 irreducible k-points) to 7 s (525 irreducible k-points) on 4 vCPUs (AMD EPYC), summing to 18 s.", "Together these used 19 vCPU-minutes."]}}